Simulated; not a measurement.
{"formula": "Rb2Ti6O13", "space_group": "C2/m", "property": "relaxed structure and formation energy", "method": {"name": "r²SCAN", "program": "dft", "known_error": "On oxides and halides in our tests, it missed measured formation enthalpies by 0.07 eV per atom and volumes by 1% on average. Its competing phases and elements may have used any of our builds. Put on one zero, their energies agreed within 0.13 meV per atom in nine of ten, but about one magnetic run in fifty ended in another state."}, "notes": ["A learned potential took the relaxation's first steps, and DFT finished it. No distortion of lower symmetry was looked for, except any that an order of spins or orbitals brings, so the crystal may be unstable against one.", "The hull is built from a list of measured and predicted phases of these elements, in the same method. Most of those were relaxed by a learned potential and then loosely by DFT, which in a few left the potential's cell as it was.", "In our tests the cohesive energies of 22 transition metals missed by 0.4 eV per atom on average, and a compound carries its elements' errors in proportion.", "A label such as Ti1 counts that element's sites, in the structure's order.", "The formation energy is relative to bcc Rb, ω-Ti (lower in r²SCAN than its usual form) and O₂ molecules.", "Our list of phases has no other structure of this formula, so none was compared.", "In a wide-gap oxide of Ti, V, Nb, Ta, Mo or W, the gap in r²SCAN is typically 0 to 15% below the measured edge of absorption, by our tests."], "structure": {"cell": {"a": 15.974, "b": 3.812, "c": 9.123, "beta": 100.49}, "sites": [["Rb", "4i", 0.455, 0, 0.2503], ["Ti", "4i", 0.1144, 0, 0.0953], ["Ti", "4i", 0.1742, 0, 0.4376], ["Ti", "4i", 0.234, 0, 0.78], ["O", "2a", 0, 0, 0], ["O", "4i", 0.0824, 0, 0.2896], ["O", "4i", 0.1393, 0, 0.6155], ["O", "4i", 0.1697, 0, 0.9172], ["O", "4i", 0.2383, 0, 0.2383], ["O", "4i", 0.2963, 0, 0.5718], ["O", "4i", 0.3588, 0, 0.89]], "relaxed_in": "r²SCAN", "before_relaxation": {"source": "a calculated one from the Materials Project", "space_group": "C2/m", "cell": {"a": 15.981, "b": 3.821, "c": 9.13, "beta": 100.41}, "sites": [["Rb", "4i", 0.4552, 0, 0.2504], ["Ti", "4i", 0.1146, 0, 0.0946], ["Ti", "4i", 0.1743, 0, 0.437], ["Ti", "4i", 0.2343, 0, 0.7793], ["O", "2a", 0, 0, 0], ["O", "4i", 0.082, 0, 0.2898], ["O", "4i", 0.1391, 0, 0.6157], ["O", "4i", 0.1696, 0, 0.9177], ["O", "4i", 0.2383, 0, 0.2388], ["O", "4i", 0.2962, 0, 0.5725], ["O", "4i", 0.3587, 0, 0.8897]]}}, "values": {"formation_energy_eV_per_atom": -3.185, "energy_above_hull_meV_per_atom": 0, "cohesive_energy_eV_per_atom": 6.35, "band_gap_eV": 3.15, "gap_is_direct": false, "least_direct_gap_eV": 3.29, "density_g_per_cm3": 4.05, "volume_Å3_per_atom": 13.01, "magnetic_order": "none", "dimensions_of_bonding": 3, "is_polar": false, "nearest_neighbours_Å": {"Ti–O": 1.76, "Rb–O": 2.76}, "neighbours": {"Rb": "8 O at 2.76 to 3.16 Å [3 more O at 3.37 to 3.45 Å]", "Ti1, Ti2 and Ti3": "6 O at 1.76 to 2.30 Å [TiO₆ octahedron, uneven bonds, angles 76 to 109°]", "O1": "2 Ti at 1.88 Å (180° apart) and 4 Rb at 3.16 Å", "O2 and O3": "2 Ti at 1.80 to 1.93 Å (112° apart) and 2 Rb at 2.76 to 2.84 Å", "O4": "2 Ti at 1.76 and 1.99 Å (171° apart) and 2 Rb at 2.97 Å", "O5 and O6": "4 Ti at 1.97 to 2.30 Å", "O7": "3 Ti (2 at 1.95 and 1 at 2.06 Å)"}, "shortest_distances_of_other_pairs_Å": {"Ti–Ti": 3.1, "Rb–Ti": 3.54, "Rb–Rb": 3.81}, "lowest_mixture_of_other_formulas": [{"formula": "Rb2Ti4O9", "space_group": "C2/m", "share_of_atoms": 0.714, "formation_energy_eV_per_atom": -3.107, "structure_is_from": "Alexandria"}, {"formula": "TiO2", "space_group": "I4_1/amd", "share_of_atoms": 0.286, "formation_energy_eV_per_atom": -3.326, "structure_is_from": "the Materials Project"}], "energy_above_that_mixture_meV_per_atom": -15}, "notes_on_the_results": {"notes": ["Through its 6 O, Ti1 shares edges with 3 Ti, and corners with 4 Ti (Ti–O–Ti 155 to 180°). Through its 6 O, Ti2 shares edges with 6 Ti, and corners with 2 Ti (Ti–O–Ti 151°). Through its 6 O, Ti3 shares edges with 5 Ti, and corners with 3 Ti (Ti–O–Ti 151 to 171°). That count leaves out Rb.", "The TiO₂ in the mixture lies 14 meV per atom below its usual form, which is in space group P4_2/mnm (COD 9001681).", "The relaxed crystal is itself among the listed phases, one from the Materials Project, and the Materials Project or the COD lists a sample in its space group.", "No moments survive from a start with parallel spins.", "The band gap is indirect, from the zone-boundary point k = (0.5, 0.5, −0.5) to Γ. The least direct gap lies at the zone-boundary point k = (0.5, 0.5, 0). Here k is in the reciprocal axes of the conventional cell."]}, "run_times": {"relaxation_and_ground_state": ["The learned potential PET-MAD, first guess at the structure, which DFT may not use (21 atoms): 14 s on 4 vCPUs (AMD EPYC).", "r²SCAN single point (21 atoms, 36 k-points, spin-polarised): 28 s on 4 vCPUs (Intel Xeon).", "r²SCAN single point (21 atoms, 150 k-points): 9 s on 16 vCPUs (AMD EPYC).", "r²SCAN relaxation (21 atoms, 36 k-points, 7 steps): 15 s on 16 vCPUs (AMD EPYC).", "r²SCAN single point with band energies, 2 runs (21 atoms, 36 k-points): 8 s (bands at 37 k-points) and 13 s (bands at 89 k-points) on 16 vCPUs (AMD EPYC).", "Together these used 15 vCPU-minutes."]}}